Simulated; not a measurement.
{"formula": "Ba4S3", "space_group": "R-3m", "property": "orbital make-up of the electronic states", "method": {"name": "r²SCAN+rVV10, with Löwdin's projections of the states", "program": "our DFT code", "known_error": "In our tests on 61 crystals, our DFT code and VASP agreed within 0.05 eV on a centre and 1 point on a share nine times in ten, but another choice of orbitals often changes a share by 10 to 60% of itself, and typically moves a centre by 0.1 eV, or by 0.3 for an early metal's d and 0.7 for a metal's p."}, "notes": ["Our DFT code projects the states on free atoms' orbitals, made orthogonal by Löwdin's method, and our own script averages over energy, so counts and shares are approximate.", "A shell's centre is the mean energy of the middle 80% of its filled states, over all its element's atoms, and its marks are the means around their 10% and 90% points. Its count includes its share of the bonds, so a formally empty shell has one too.", "Energies are from the Fermi level, and states are counted down to −17 eV. A shell may have gaps between its marks, so its centre is a mean and needn't be a level. Weight in a distant band can pull a mark far out, and the centre too.", "Densities of states are of both spins, and are converged to about 5%, except beside narrow peaks and in dips. Those at the Fermi level are averaged over about 0.1 eV, so beside a steep edge they take in its tail.", "The rest of the states lies in shells that aren't named, such as most elements' outer s, or in no orbital, as between the atoms. Most metals' empty p shells aren't projected on, so their neighbours' counts and shares take in part of that weight.", "The empty d shell of Ba is projected on for the shares, and not for the counts.", "The d shell of Ba is wide enough to take in part of the neighbours' states, so its weight at the Fermi level can be too high.", "These states are calculated without spin–orbit coupling, which would split Ba 5p.", "The remaining notes are on the crystal's structure and ground state.", "r²SCAN+rVV10 can give a metal moments that are too large, or that the real one lacks, and can choose the wrong order."], "caution": "The crystal's structure or ground state is in some doubt; see the notes after the results.", "structure": {"cell": {"a": 4.51, "c": 45.021}, "sites": [["Ba", "6c", 0, 0, 0.1214], ["Ba", "6c", 0, 0, 0.3736], ["S", "3a", 0, 0, 0], ["S", "6c", 0, 0, 0.2506]], "relaxed_in": "r²SCAN+rVV10", "starting_structure": "a calculated one from the Alexandria database"}, "values": {"filled_shells": {"Ba 5p": {"electrons_per_atom": 6.0, "centre_eV": -14.49, "lower_mark_eV": -15.1, "upper_mark_eV": -13.5}, "S 3p": {"electrons_per_atom": 5.5, "centre_eV": -3.67, "lower_mark_eV": -4.2, "upper_mark_eV": -3.2}}, "states_at_the_fermi_level_per_eV_per_atom": 0.29, "mean_states_per_eV_per_atom_in_ranges_from_the_fermi_level": {"−1.5 to 0 eV": 0.19, "−0.3 to 0 eV": 0.31, "0 to 0.3 eV": 0.36, "0 to 1.5 eV": 0.68}, "shares_at_the_fermi_level_percent": {"Ba 5d": 85, "S 3p": 3, "the rest": 12}, "states_at_the_fermi_level_per_eV_per_atom_of_its_element": {"Ba 5d": 0.42, "S 3p": 0.02}}, "ground_state": {"method": "r²SCAN+rVV10", "program": "our DFT code", "energy_above_hull_meV_per_atom": 34, "magnetic_order": "ferromagnetic", "kind_of_order_is_decided_in_this_method": false}, "notes_on_the_results": {"notes": ["Within 1.5 eV of the Fermi level the density of states, per eV and atom and averaged over about 0.1 eV, is highest (0.98) at +1.00 eV. It stays above half of that from +0.33 to +1.18 eV. Unaveraged, it is under 0.002, as in a gap or a very light band, from about −3.09 to −1.39 eV.", "The remaining notes are on the crystal's structure and ground state.", "The magnetic order is undecided, since no order with opposed spins was tried."]}, "run_times": {"this_property": ["Our DFT code, r²SCAN+rVV10 single point with density of states, 4 runs (7 atoms, 17×17×17 k-mesh for the density of states, spin-polarised): from 1.8 min (9×9×9 k-mesh) to 2.5 min (14×14×14 k-mesh) on 16 vCPUs (AMD EPYC), summing to 8.4 min.", "Of these, the runs added for the analysis of the shells (methods run: r²SCAN+rVV10) used 66 vCPU-minutes.", "Of these, the runs added for the analysis of the Fermi level (methods run: r²SCAN+rVV10) used 69 vCPU-minutes.", "A calculation may also rest on runs that weren't added for it."]}}